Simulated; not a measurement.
{"formula": "Sc3Ru2Si4", "space_group": "C2/m", "property": "optical response and colour of a metal", "method": {"name": "r²SCAN", "program": "dft", "known_error": "In our tests on 21 metals, its reflectance near 633 nm missed the measured one by 4 percentage points in the median, but by 19 to 28 in copper, TiN and AuAl₂, and in an earlier test by 38 in VN."}, "notes": ["The spectrum is that of independent particles, without local fields or spin–orbit coupling. The free electrons' damping isn't calculated, but taken as 0.1 eV. The transitions between bands are smeared by 0.1 eV, and their lifetimes, which would smooth peaks and dips, are left out.", "A reflectance is a flat surface's at normal incidence, and the colour is that of its mirror reflection in daylight. They and ε are means over polarisations. The film is free-standing and has that mean ε, and the sunlight is AM1.5G. The sphere is far smaller than the wavelength, and a value for a range is a mean over photon energy.", "The lowest plasmon is taken as the first energy at which ε₁ rises through zero with an ε₂ under 2, or under 5 if that zero is sharp. The strongest peak of energy loss can lie far higher. Over 8 eV ε₁ often grazes zero, so the plasmon can be many eV wide, and another zero could have counted. Its energy hasn't been tested against measurement."], "structure": {"cell": {"a": 10.094, "b": 4.08, "c": 7.672, "beta": 109.86}, "sites": [["Sc", "2a", 0, 0, 0], ["Sc", "4i", 0.3782, 0, 0.3046], ["Ru", "4i", 0.3222, 0, 0.6463], ["Si", "4i", 0.0906, 0, 0.4113], ["Si", "4i", 0.2773, 0, 0.9257]], "relaxed_in": "r²SCAN", "starting_structure": "a calculated one from the Alexandria database"}, "values": {"unscreened_plasma_energy_of_free_electrons_eV": 2.93, "least_unscreened_plasma_energy_over_polarisations_eV": 2.13, "polarisation_of_plasmon_and_onset": "in the direction in which the crystal conducts best", "lowest_plasmon_eV": 17.92, "interband_onset_eV": null, "reflectance_percent": {"450 nm": 47, "550 nm": 48, "633 nm": 48, "650 nm": 48}, "permittivity_at_633_nm": {"ε1": 4.1, "ε2": 17}, "interband_ε2": {"0.5 eV": 47, "0.75 eV": 41, "1 eV": 30, "1.25 eV": 27, "1.5 eV": 22, "2 eV": 17, "3 eV": 13, "5 eV": 9.4}, "colour_CIELAB": {"L*": 74, "a*": -1, "b*": 0, "C*": 1}, "sunlight_absorbed_by_an_opaque_piece_percent": 48, "daylight_through_a_10_nm_film_percent": 26, "width_of_hyperbolic_range_eV": 0.0, "absorption_of_a_small_sphere_in_water_um2_per_um3": {"400 to 700 nm": 15, "700 to 1350 nm": 5.7}, "mean_interband_ε2_from_800_to_2500_nm": 32}, "ground_state": {"method": "r²SCAN", "program": "dft", "energy_above_hull_meV_per_atom": 46, "magnetic_order": "none"}, "notes_on_the_results": {"notes": ["The free electrons' plasma energy is 2.93 eV (3.3 at 14° from a, 3.3 along b and 2.1 at 33° from c). The plasmon is given for light polarised in the direction in which the crystal conducts best. That polarisation's ε₁ first rises through zero at 1.48 eV, but with an ε₂ of 18 that is too damped to count as a plasmon. The lowest zero that is sharp, or has little loss, is the plasmon at 17.92 eV.", "For light polarised in the direction in which the crystal conducts best, the ε₂ of the transitions between bands is already over 1 at 0.3 eV, the lowest energy that is looked at, so no onset is given. A clear window, in which it stays under 1 just above the plasmon, is looked for only where the plasmon lies under 5 eV.", "At 633 nm, depending on the polarisation, the reflectance runs from 47 to 50%, a contrast of 3 points.", "The absorption of a small sphere of it in water has no strong, clear peak between 0.5 and 5 eV, but rises to 47 μm² per μm³ by 5 eV. The sphere's plasmon needs ε₁ near −3.5 and a small ε₂.", "From 4.57 eV to 5.89 eV, ε₁ is negative for one polarisation and positive for another, and that is the widest of several such stretches. But to count as hyperbolic it has to be larger in size than ε₂ in both, and no such range is 0.05 eV wide. Within that stretch it comes nearest at 4.84 eV, where ε is −1.2 + 10i along b and 1.9 + 9.1i at 51° from c."]}, "run_times": {"this_property": ["r²SCAN single point with independent-particle optics (9 atoms, 480 k-points, 240-point k-mesh for the optics, 111 bands, k·p interpolation between the k-points): 37 s on 16 vCPUs (AMD EPYC)."]}}